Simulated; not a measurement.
{"formula": "Ta3Nb2Au", "space_group": "P4/mmm", "property": "Mössbauer parameters", "of": {"nucleus": "197Au"}, "method": {"name": "r²SCAN", "program": "dft", "known_error": "Those of linear gold(I) were 11 to 38% too small, and those of square-planar gold(III) up to 1.9 mm/s off, most of all where the measured one is near zero."}, "notes": ["Spin–orbit coupling is left out, which can move the gradients at and beside Ta and Au. In our tests it moved some heavy elements' by next to nothing, and Bi's in Bi₂Se₃ by over half.", "The line was fitted to shifts from −1.47 to +2.45 mm/s, so one outside that range may be further off."], "structure": {"cell": {"a": 3.354, "c": 9.531}, "sites": [["Ta", "1a", 0, 0, 0], ["Ta", "2g", 0, 0, 0.3289], ["Nb", "2h", 0.5, 0.5, 0.171], ["Au", "1d", 0.5, 0.5, 0.5]], "relaxed_in": "r²SCAN", "starting_structure": "a calculated one from the Alexandria database"}, "values": {"sites": {"Au": {"isomer_shift_mm_per_s": null, "quadrupole_splitting_mm_per_s": -1.82, "Vzz_1e21_V_per_m2": -17.2, "asymmetry": 0, "Vzz_axis": "along c (towards a neighbouring Nb)"}}}, "ground_state": {"method": "r²SCAN", "program": "dft", "energy_above_hull_meV_per_atom": 63, "magnetic_order": "none"}, "notes_on_the_results": {"notes": ["The parameters are for atoms at rest. Velocities are for the γ ray of 77.3 keV. The splitting has the sign of eQVzz, for the ground level's tabulated quadrupole moment Q of +547 mb (Stone, IAEA, INDC(NDS)-0833, 2021).", "At Au the isomer shift comes out as +5.12 mm/s.", "By Löwdin's projections in the DFT code, Au's d orbitals hold 9.46 electrons, and dxy + dx²−y² − (dxz + dyz)/2 − dz² is +0.05, with z along the axis of Vzz. These counts move charge from anions to cations, so they compare only between sites with like neighbours, and to about 0.03 electron. A positive imbalance makes Vzz more positive, but uneven p orbitals, which aren't counted, often outweigh it.", "The isomer shift is against a source in Pt, from the density at the nucleus by a straight line that is fitted to the measured shifts of 12 sites. It misses those by nearly a fifth of their range, so the shift isn't given as a value."]}, "run_times": {"this_property": ["r²SCAN single point with electric field gradients (6 atoms, 3,468 k-points): 2.4 min on 4 vCPUs (Intel Xeon).", "r²SCAN single point with electric field gradients on a coarser k-mesh as a check (6 atoms, 1,800 k-points): 54 s on 4 vCPUs (Intel Xeon).", "r²SCAN single point (6 atoms, 864 k-points): 15 s on 4 vCPUs (AMD EPYC).", "Together these used 14 vCPU-minutes."]}}